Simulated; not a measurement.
{"formula": "YSb3S6", "space_group": "P2_1/m", "property": "electric field gradients and quadrupole couplings", "method": {"name": "r²SCAN+rVV10", "program": "dft", "known_error": "In our tests on 74 crystals, 83 quadrupole couplings of various elements lay typically 10% from the measured ones, and within 25% four times in five, though small ones can be far off."}, "notes": ["The gradients are for atoms at rest. Vzz is the tensor's principal value of largest size. A coupling is the size of eQVzz/h, for the isotope's tabulated quadrupole moment Q (Stone, IAEA, INDC(NDS)-0833, 2021). A site's number counts its element's sites in the structure's order.", "Spin–orbit coupling is left out, which can move the gradients at and beside Sb. In our tests it moved some heavy elements' by next to nothing, and Bi's in Bi₂Se₃ by over half.", "The remaining notes are on the crystal's structure and ground state.", "Without spin–orbit coupling, a narrow gap in r²SCAN+rVV10 of a compound of Sb, Te, Hg or Tl can be too wide as well as too narrow."], "values": {"sites": {"Y": {"Vzz_1e21_V_per_m2": 1.62, "asymmetry": 0.22}, "Sb1": {"Vzz_1e21_V_per_m2": -19.6, "asymmetry": 0.4, "Vzz_axis": "at 60° to its shortest bond (to S)", "isotope": "121Sb", "quadrupole_coupling_size_MHz": 258, "highest_NQR_line_MHz": 75.1}, "Sb2": {"Vzz_1e21_V_per_m2": -25.6, "asymmetry": 0.21, "Vzz_axis": "at 35° to its shortest bond (to S)", "isotope": "121Sb", "quadrupole_coupling_size_MHz": 336, "highest_NQR_line_MHz": 100}, "Sb3": {"Vzz_1e21_V_per_m2": -24.6, "asymmetry": 0.11, "Vzz_axis": "towards a neighbouring S", "isotope": "121Sb", "quadrupole_coupling_size_MHz": 323, "highest_NQR_line_MHz": 96.8}, "S1": {"Vzz_1e21_V_per_m2": 5.99, "asymmetry": 0.77, "isotope": "33S", "quadrupole_coupling_size_MHz": 10.0, "highest_NQR_line_MHz": 5.5}, "S2": {"Vzz_1e21_V_per_m2": -13.7, "asymmetry": 0.38, "isotope": "33S", "quadrupole_coupling_size_MHz": 23.0, "highest_NQR_line_MHz": 11.8}, "S3": {"Vzz_1e21_V_per_m2": -14.4, "asymmetry": 0.4, "isotope": "33S", "quadrupole_coupling_size_MHz": 24.1, "highest_NQR_line_MHz": 12.4}, "S4": {"Vzz_1e21_V_per_m2": 10.6, "asymmetry": 0.37, "isotope": "33S", "quadrupole_coupling_size_MHz": 17.7, "highest_NQR_line_MHz": 9.06}, "S5": {"Vzz_1e21_V_per_m2": 11.0, "asymmetry": 0.35, "isotope": "33S", "quadrupole_coupling_size_MHz": 18.4, "highest_NQR_line_MHz": 9.41}, "S6": {"Vzz_1e21_V_per_m2": -5.18, "asymmetry": 0.69, "isotope": "33S", "quadrupole_coupling_size_MHz": 8.7, "highest_NQR_line_MHz": 4.68}}}, "structure": {"cell": {"a": 11.206, "b": 3.812, "c": 11.558, "beta": 98.69}, "sites": [["Y", "2e", 0.1843, 0.25, 0.0234], ["Sb", "2e", 0.3364, 0.25, 0.4092], ["Sb", "2e", 0.5785, 0.25, 0.1653], ["Sb", "2e", 0.9799, 0.25, 0.7054], ["S", "2e", 0.1178, 0.25, 0.4405], ["S", "2e", 0.2724, 0.25, 0.7925], ["S", "2e", 0.6259, 0.25, 0.4471], ["S", "2e", 0.6236, 0.25, 0.9643], ["S", "2e", 0.793, 0.25, 0.7915], ["S", "2e", 0.9573, 0.25, 0.1101]], "relaxed_in": "r²SCAN+rVV10", "starting_structure": "a calculated one from the Alexandria database"}, "ground_state": {"method": "r²SCAN+rVV10", "program": "dft", "energy_above_hull_meV_per_atom": 4, "magnetic_order": "none"}, "notes_on_the_results": {"notes": ["By Löwdin's projections, Sb1's p orbital along the axis of Vzz holds 0.91 electrons, and the two across it 0.73 each on average; Sb2's p orbital along the axis of Vzz holds 0.96 electrons, and the two across it 0.73 each on average; Sb3's p orbital along the axis of Vzz holds 0.88 electrons, and the two across it 0.73 each on average. These counts move charge from anions to cations, so they compare only between sites with like neighbours, and to about 0.03 electron. In our tests such counts followed large changes of a gradient, but not always those of about 10%."]}, "run_times": {"this_property": ["r²SCAN+rVV10 single point with electric field gradients (20 atoms, 90 k-points): 14 s on 16 vCPUs (AMD EPYC).", "r²SCAN+rVV10 single point (20 atoms, 90 k-points): 17 s on 16 vCPUs (AMD EPYC).", "Together these used 8.3 vCPU-minutes."]}}